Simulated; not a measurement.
{"formula": "CeVSb3", "space_group": "Pbcm", "property": "orbital make-up of the electronic states", "method": {"name": "r²SCAN+rVV10, with Löwdin's projections of the states", "program": "our DFT code", "known_error": "In our tests on 61 crystals, our DFT code and VASP agreed within 0.05 eV on a centre and 1 point on a share nine times in ten, but another choice of orbitals often changes a share by 10 to 60% of itself, and typically moves a centre by 0.1 eV, or by 0.3 for an early metal's d and 0.7 for a metal's p."}, "notes": ["Our DFT code projects the states on free atoms' orbitals, made orthogonal by Löwdin's method, and our own script averages over energy, so counts and shares are approximate.", "A shell's centre is the mean energy of the middle 80% of its filled states, over all its element's atoms, and its marks are the means around their 10% and 90% points. Its count includes its share of the bonds, so a formally empty shell has one too.", "Energies are from the Fermi level, and states are counted down to −12 eV, or −17 for Ce 5d, V 3d, Sb 5s and Sb 5p. A shell may have gaps between its marks, so its centre is a mean and needn't be a level. Weight in a distant band can pull a mark far out, and the centre too.", "Densities of states are of both spins, and are converged to about 5%, except beside narrow peaks and in dips. Those at the Fermi level are averaged over about 0.1 eV, so beside a steep edge they take in its tail.", "The rest of the states lies in shells that aren't named, such as most elements' outer s, or in no orbital, as between the atoms. Most metals' empty p shells aren't projected on, so their neighbours' counts and shares take in part of that weight.", "The d shell of Ce is wide enough to take in part of the neighbours' states, so its weight in the filled states and at the Fermi level can be too high.", "These states are calculated without spin–orbit coupling, which would split Ce 4f and Sb 5p.", "The remaining notes are on the crystal's structure and ground state.", "r²SCAN leaves the 4f electron of trivalent Ce at the Fermi level, which can make an insulator a metal. A partly filled 4f shell has several states in r²SCAN, and a calculation can end in one that is up to 0.1 eV per atom above the lowest.", "r²SCAN+rVV10 can give a metal moments that are too large, or that the real one lacks, and can choose the wrong order."], "caution": "The crystal's structure or ground state is in some doubt; see the notes after the results.", "values": {"filled_shells": {"Ce 5d": {"electrons_per_atom": 2.3, "centre_eV": -2.83, "lower_mark_eV": null, "upper_mark_eV": -0.8}, "Ce 4f": {"electrons_per_atom": 1.2, "centre_eV": -0.49, "lower_mark_eV": -1.7, "upper_mark_eV": -0.1}, "V 3d": {"electrons_per_atom": 4.0, "centre_eV": -1.49, "lower_mark_eV": -3.9, "upper_mark_eV": -0.3}, "Sb 5s": {"electrons_per_atom": 1.6, "centre_eV": -9.38, "lower_mark_eV": -11.0, "upper_mark_eV": -5.9}, "Sb 5p": {"electrons_per_atom": 3.4, "centre_eV": -2.81, "lower_mark_eV": -5.6, "upper_mark_eV": -1.0}}, "states_at_the_fermi_level_per_eV_per_atom": 0.51, "mean_states_per_eV_per_atom_in_ranges_from_the_fermi_level": {"−1.5 to 0 eV": 0.75, "−0.3 to 0 eV": 0.69, "0 to 0.3 eV": 0.46, "0 to 1.5 eV": 1.71}, "shares_at_the_fermi_level_percent": {"V 3d": 31, "Ce 4f": 29, "Sb 5p": 26, "Ce 5d": 9, "Sb 5s": 3, "the rest": 3}, "states_at_the_fermi_level_per_eV_per_atom_of_its_element": {"Ce 5d": 0.23, "Ce 4f": 0.72, "V 3d": 0.77, "Sb 5s": 0.022, "Sb 5p": 0.22}}, "structure": {"cell": {"a": 13.117, "b": 6.287, "c": 6.096}, "sites": [["Ce", "4d", 0.1907, 0.0012, 0.25], ["V", "4c", 0.5981, 0.25, 0], ["Sb", "4c", 0.9985, 0.25, 0], ["Sb", "4d", 0.278, 0.4894, 0.25], ["Sb", "4d", 0.4362, 0.1064, 0.25]], "relaxed_in": "r²SCAN+rVV10", "starting_structure": "a calculated one from the Open Quantum Materials Database"}, "ground_state": {"method": "r²SCAN+rVV10", "program": "our DFT code", "energy_above_hull_meV_per_atom": 0, "magnetic_order": "ferrimagnetic", "kind_of_order_is_decided_in_this_method": false}, "notes_on_the_results": {"notes": ["Part of Ce 5d lies far down, among the s bands, which pull its lower mark down to −8.5 eV, so that isn't given as a value.", "Within 1.5 eV of the Fermi level the density of states, per eV and atom and averaged over about 0.1 eV, is highest (4.67) at +1.40 eV. Within 1.5 eV of the Fermi level it is lowest (0.44) at +0.10 eV.", "The remaining notes are on the crystal's structure and ground state.", "The magnetic order is undecided, since the lowest states are too close to rank with confidence."]}, "run_times": {"this_property": ["Our DFT code, r²SCAN+rVV10 single point with density of states, with its SCF unconverged (20 atoms, 108 k-points, 605-point k-mesh for the density of states, spin-polarised): 27 min on 16 vCPUs (AMD EPYC).", "Our DFT code, r²SCAN+rVV10 single point with density of states (20 atoms, 108 k-points, 605-point k-mesh for the density of states, spin-polarised): 33 min on 32 vCPUs (AMD EPYC).", "Together these used 25 vCPU-hours."]}}